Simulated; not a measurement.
{"material": "R-3m Y₂C(10-14) on P-42₁c Pd₄Se(001)", "family": "joints between two conductors", "design": {"substrate": "Pd4Se", "film": "Y2C", "fit": 1}, "method": "One abrupt interface between two stoichiometric slabs in vacuum, at 0 K, with the film strained to the substrate. Indices are on the axes of each space group's standard setting. Each crystal was relaxed beforehand in r²SCAN+rVV10 in VASP. The learned potential PET-MAD ranked its faces and endings, and with D3 chose the arrangement, and but for magnetic metals and some other magnets set the film's thinning and inner displacements and each slab's far face, which DFT holds as they are. r²SCAN+rVV10 in our DFT code (PAW, 480 eV, dipole correction) relaxed up to 6 Å on each side of the interface, and the same atoms of each slab alone, for up to three pairs of endings. The values are those of the pair with the highest work of separation less the cost of its two cuts, which is the potential's less what the bare slabs gain in DFT.", "check_against_measurements": {"summary": "The works were compared with published values for 30 pairs. The 6 pairs of solid elements, whose values rest on estimated surface energies, were 0.27 J/m² off (root mean square), but the 24 of a metal on a carbide, nitride or boride, mostly measured as liquid drops and then raised by 28% (the median by which the solid metals' calculated surface energies exceed their liquids' measured surface tensions), were 1.3 J/m² too high on average, and their differences hardly beat predicting none (1.15 against 1.26 J/m²). The work functions of 41 faces, nearly all of elements, were 0.31 eV off, and 0.11 eV too low on average. Works between other compounds, and the distance, are unchecked. About a fifth of the library was added after this comparison: most of its magnets, ordered alloys and semimetals, every crystal of over 24 atoms, and those with Pr, Nd or a noble gas.", "properties": {"work of separation": {"bar": "missed, with an error in a change of 1.18 J/m², against a bar of 0.45 and 1.44 for predicting no change", "least_change_taken_as_resolved": "1.45 J/m²"}, "contact potential": {"bar": "missed, with an error in a change of 0.41 eV, against a bar of 0.30 and 0.82 for predicting no change", "least_change_taken_as_resolved": "0.45 eV"}}}, "warnings": ["Nothing tests how far the two crystals would react in time, or whether this interface could be grown. Other faces, endings or oxygen contents can give very different values."], "caution": "Some of these results are doubtful; see the notes after them.", "substrate": {"formula": "Pd4Se", "space_group": "P-42_1c", "lattice_lengths_A": [5.255, 5.255, 5.677], "face": "(001)", "cells_in_the_ending": 1, "outer_planes_before_relaxing": "Pd₂, Pd₂ at 1.1 Å, Se at 2.0 Å, Pd₂ at 2.8 Å", "on_the_relaxed_bare_face": "each element's outermost atom lies at a depth of 0.0 Å for Pd and 1.7 Å for Se", "bare_work_function_eV": 4.77}, "film": {"formula": "Y2C", "space_group": "R-3m", "lattice_lengths_A": [3.61, 3.61, 18.305], "face": "(10-14)", "cells_in_the_ending": 1, "outer_planes_before_relaxing": "Y₂C, Y₂C at 2.7 Å", "on_the_relaxed_bare_face": "each element's outermost atom lies at a depth of 0.0 Å for Y and 0.2 Å for C", "note": "The lattice lengths are the unstrained crystal's, and the bare levels the strained film's.", "bare_work_function_eV": 2.88}, "fit": "2 cells of Y₂C(10-14) on 2 of Pd₄Se(001), with [20-2-1] along [110], in 55.2 Å² and 80 atoms; the film is strained by +2.9% and +0.6% in the plane and −1.2% along its normal", "values": {"work_of_separation_J_per_m2": 3.78, "shortest_distance_across_A": 2.1, "contact_potential_eV": -1.9}, "standard_errors": {}, "definitions": {"work_of_separation_J_per_m2": "The energy to part the interface into two relaxed slabs, with the film still strained.", "shortest_distance_across_A": "The shortest distance between an atom of the substrate and one of the film.", "contact_potential_eV": "The film's work function less the substrate's, on the bare faces that join."}, "search": ["the learned potential PET-MAD, with D3's dispersion, relaxed 48 placings of 3 pairs of endings, and has a work of separation of 3.98 J/m² for this one", "Pd₄Se ends, before relaxing and in one cell of its face, in Pd₂, Pd₂ at 1.1 Å, Se at 2.0 Å, Pd₂ at 2.8 Å", "Y₂C ends, before relaxing and in one cell of its face, in Y₂C, Y₂C at 2.7 Å"], "other_endings": ["in the same DFT with Pd₄Se ending in Pd₂, Se at 0.9 Å, Pd₂ at 1.8 Å, Pd₂ at 2.8 Å, which ranks 0.29 J/m² behind: contact potential −2.07 eV and work of separation 3.61 J/m², with a bare work function of 4.95 eV for Pd₄Se and C–Pd nearest across (its joined cell's furthest atom, of Pd, moved 0.67 Å)", "in the same DFT with Pd₄Se ending in Se, Pd₂ at 0.9 Å, Pd₂ at 2.0 Å, Se at 2.8 Å, which ranks 0.50 J/m² behind: contact potential −2.28 eV and work of separation 3.28 J/m², with a bare work function of 5.16 eV for Pd₄Se and C–Se nearest across (its joined cell's furthest atom, of Se, moved 1.91 Å; less sure, for a rearranged joined cell and the start of a reaction or of mixing)"], "bonding": "shortest distance across 2.10 Å (C–Pd, the film's atom first); contacts within 1.17 times their covalent radii and 0.7 Å of both atoms' shortest: C–Pd 3.6 per nm² at 2.10–2.12 Å, Y–Pd 23.5 per nm² at 2.79–3.27 Å", "structure": {"cell_A": [[5.255, 5.255, 0.0], [-5.255, 5.255, 0.0], [0.0, 0.0, 38.4]], "symbols": "Se Pd Pd Pd Pd Se Pd Pd Pd Pd Se Pd Pd Pd Pd Se Pd Pd Pd Pd Se Pd Pd Pd Pd Se Pd Pd Pd Pd Se Pd Pd Pd Pd Se Pd Pd Pd Pd Se Pd Pd Pd Pd Se Pd Pd Pd Pd Y C Y Y C Y Y C Y Y C Y Y C Y Y C Y Y C Y Y C Y Y C Y Y C Y", "substrate_atoms": 50, "positions_from_the_learned_potential_A": [[2.63, 2.63, 6.61], [-1.48, 5.99, 7.63], [1.49, 4.53, 7.63], [1.2, 1.9, 8.47], [-1.19, 8.62, 8.47], [-0.0, 0.0, 9.47], [1.96, 4.01, 10.35], [-1.96, 6.51, 10.35], [-0.68, 9.1, 11.4], [0.68, 1.41, 11.39], [2.63, 2.63, 12.28], [-1.41, 5.93, 13.16], [1.41, 4.58, 13.16], [1.22, 1.95, 14.23], [-1.22, 8.56, 14.23], [-5.22, 5.23, 15.1], [1.9, 4.02, 15.96], [-1.95, 6.49, 16.0], [-0.81, 9.1, 17.01], [0.71, 1.3, 17.13], [2.56, 2.66, 17.99], [-1.12, 6.16, 18.74], [1.31, 4.66, 18.73], [-3.82, 6.64, 19.83], [-0.89, 9.14, 20.82], [2.63, 7.88, 6.61], [3.78, 5.99, 7.63], [-3.76, 4.53, 7.63], [1.2, 7.15, 8.47], [-1.19, 3.37, 8.47], [-0.0, 5.26, 9.47], [-3.3, 4.01, 10.35], [3.3, 6.51, 10.35], [-0.68, 3.84, 11.4], [0.68, 6.67, 11.39], [2.63, 7.88, 12.28], [3.85, 5.93, 13.16], [-3.85, 4.58, 13.16], [1.22, 7.21, 14.23], [-1.22, 3.3, 14.23], [-0.02, 5.27, 15.11], [-3.31, 4.03, 16.04], [3.35, 6.46, 15.97], [-0.71, 3.82, 17.04], [0.76, 6.77, 16.97], [2.73, 7.76, 18.03], [3.95, 5.83, 18.95], [1.1, 9.39, 18.86], [1.57, 6.84, 20.43], [-1.17, 3.65, 19.82], [-0.64, 1.73, 31.79], [-3.49, 6.76, 31.6], [1.67, 4.03, 31.63], [-0.74, 4.25, 29.22], [1.77, 4.13, 29.23], [-0.98, 9.27, 29.16], [1.81, 4.17, 26.77], [-0.93, 9.31, 26.69], [-1.06, 1.32, 26.6], [1.75, 6.76, 24.18], [-1.06, 1.32, 24.22], [-3.75, 6.52, 24.15], [-0.92, 1.42, 21.69], [-0.97, 3.97, 21.88], [1.48, 3.9, 21.38], [-3.27, 4.35, 31.79], [-0.86, 4.13, 31.6], [-0.96, 6.66, 31.63], [-3.36, 6.88, 29.22], [-0.86, 6.76, 29.23], [1.65, 6.64, 29.16], [-0.81, 6.8, 26.77], [1.7, 6.69, 26.69], [-3.68, 3.94, 26.6], [-0.86, 9.37, 24.15], [-3.64, 3.97, 24.23], [-1.1, 3.87, 24.13], [-3.5, 4.14, 21.68], [-3.64, 6.64, 21.9], [-1.14, 6.42, 21.42]], "relaxed_positions_A": [[2.63, 2.63, 6.61], [-1.48, 5.99, 7.63], [1.49, 4.53, 7.63], [1.2, 1.9, 8.47], [-1.19, 8.62, 8.47], [-0.0, 0.0, 9.47], [1.96, 4.01, 10.35], [-1.96, 6.51, 10.35], [-0.68, 9.1, 11.4], [0.68, 1.41, 11.39], [2.63, 2.63, 12.28], [-1.41, 5.93, 13.16], [1.41, 4.58, 13.16], [1.22, 1.95, 14.23], [-1.22, 8.56, 14.23], [-5.22, 5.23, 15.1], [1.91, 4.02, 15.96], [-1.97, 6.52, 15.92], [-0.78, 9.14, 17.05], [0.72, 1.27, 17.13], [2.57, 2.69, 17.96], [-1.61, 5.79, 18.54], [1.29, 4.67, 18.74], [-3.91, 6.74, 19.83], [-0.81, 9.18, 20.89], [2.63, 7.88, 6.61], [3.78, 5.99, 7.63], [-3.76, 4.53, 7.63], [1.2, 7.15, 8.47], [-1.19, 3.37, 8.47], [-0.0, 5.26, 9.47], [-3.3, 4.01, 10.35], [3.3, 6.51, 10.35], [-0.68, 3.84, 11.4], [0.68, 6.67, 11.39], [2.63, 7.88, 12.28], [3.85, 5.93, 13.16], [-3.85, 4.58, 13.16], [1.22, 7.21, 14.23], [-1.22, 3.3, 14.23], [-0.02, 5.27, 15.13], [-3.3, 4.0, 16.04], [3.31, 6.44, 16.0], [-0.67, 3.67, 17.0], [0.61, 6.76, 17.09], [2.69, 7.68, 18.05], [3.93, 5.78, 18.99], [1.21, 9.42, 18.86], [1.73, 6.78, 20.6], [-1.03, 3.5, 19.82], [-0.57, 1.73, 31.84], [-3.42, 6.75, 31.64], [1.74, 4.03, 31.68], [-0.67, 4.25, 29.26], [1.84, 4.13, 29.27], [-0.91, 9.27, 29.21], [1.88, 4.17, 26.81], [-0.86, 9.31, 26.73], [-0.99, 1.32, 26.64], [1.86, 6.81, 24.17], [-0.95, 1.36, 24.28], [-3.6, 6.55, 24.14], [-0.82, 1.45, 21.76], [-0.9, 3.99, 21.87], [1.56, 3.91, 21.45], [-3.2, 4.35, 31.84], [-0.79, 4.13, 31.64], [-0.89, 6.65, 31.68], [-3.29, 6.88, 29.26], [-0.79, 6.76, 29.27], [1.72, 6.64, 29.21], [-0.74, 6.8, 26.81], [1.77, 6.68, 26.73], [-3.61, 3.94, 26.64], [-0.74, 9.42, 24.16], [-3.54, 4.0, 24.27], [-1.0, 3.92, 24.13], [-3.4, 4.17, 21.67], [-3.58, 6.64, 21.89], [-1.07, 6.39, 21.22]], "largest_force_eV_per_A": 0.04}, "notes_on_the_results": {"warnings": ["The joined cell has rearranged, moving an atom of Pd in Pd₄Se by 1.2 Å, and another search could end elsewhere.", "The crystals have begun to react or mix, and the values include that. These atoms have lost at least half of their shortest bonds to their own crystal, and are bonded to the other: 1 Pd of Pd₄Se (from Pd to Y)."]}, "run_times": ["structure search with the learned potential PET-MAD and D3 (80 atoms): 189 s on 16 vCPUs (AMD EPYC).", "r²SCAN+rVV10 relaxation of a slab in our DFT code, 7 runs (30 to 80 atoms): 23 to 308 s each on 16 vCPUs (AMD EPYC).", "r²SCAN+rVV10 single point of a slab in our DFT code, 7 runs (30 to 80 atoms): 20 to 154 s each on 16 vCPUs (AMD EPYC)."]}